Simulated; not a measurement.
{"formula": "Y2FeRhAl4", "space_group": "Amm2", "property": "relaxed structure and formation energy", "method": {"name": "r²SCAN", "program": "dft", "known_error": "On magnetic metals in our tests, it missed measured formation enthalpies by 0.08 eV per atom and volumes by 2% on average. Its competing phases and elements may have used any of our builds. Put on one zero, their energies agreed within 0.13 meV per atom in nine of ten, but about one magnetic run in fifty ended in another state."}, "notes": ["A learned potential took the relaxation's first steps, and DFT finished it. No distortion of lower symmetry was looked for, except any that an order of spins or orbitals brings, so the crystal may be unstable against one.", "The hull is built from a list of measured and predicted phases of these elements, in the same method. Most of those were relaxed by a learned potential and then loosely by DFT, which in a few left the potential's cell as it was.", "In our tests the cohesive energies of 22 transition metals missed by 0.4 eV per atom on average, and a compound carries its elements' errors in proportion.", "The states at the Fermi level are averaged over about 0.1 eV.", "A label such as Y1 counts that element's sites, in the structure's order.", "Our list of phases has no other structure of this formula, so none was compared.", "r²SCAN puts the magnetic metals Cr, Fe and Co too low in energy beside many of their compounds, so one that has been made can seem unstable, most of all where that element is among its competing phases. In our tests, the formation energies of CoSb, Co₂P, Zr₂Co, HfCo₂, FeGe, FeSi and Cr₃Si lay about 0.1 to 0.2 eV per atom above measured ones, but those of Pt's alloys with Cr or Fe (CrPt₃, FePt, FePt₃ and Fe₃Pt) lay about as far below.", "r²SCAN can give a metal moments that are too large, or that the real one lacks, and can choose the wrong order."], "caution": "Some of these results are doubtful; see the notes after them.", "structure": {"cell": {"a": 7.041, "b": 4.121, "c": 10.28}, "sites": [["Y", "2a", 0, 0, 0], ["Y", "2b", 0.5, 0, 0.1311], ["Fe", "2a", 0, 0, 0.2779], ["Rh", "2b", 0.5, 0, 0.854], ["Al", "4c", 0.1936, 0, 0.7199], ["Al", "4c", 0.3041, 0, 0.4122]], "relaxed_in": "r²SCAN", "before_relaxation": {"source": "a calculated one from the Open Quantum Materials Database", "space_group": "Amm2", "cell": {"a": 7.106, "b": 4.115, "c": 10.133}, "sites": [["Y", "2a", 0, 0, 0], ["Y", "2b", 0.5, 0, 0.1269], ["Fe", "2a", 0, 0, 0.2781], ["Rh", "2b", 0.5, 0, 0.8485], ["Al", "4c", 0.189, 0, 0.7171], ["Al", "4c", 0.2993, 0, 0.4055]]}}, "values": {"formation_energy_eV_per_atom": -0.602, "energy_above_hull_meV_per_atom": 72, "cohesive_energy_eV_per_atom": 4.69, "band_gap_eV": 0.0, "states_at_fermi_level_per_eV_per_atom": 0.65, "unenhanced_sommerfeld_coefficient_mJ_per_K2_per_mol_of_atoms": 1.53, "density_g_per_cm3": 4.95, "volume_Å3_per_atom": 18.64, "magnetic_order": "antiferromagnetic", "kind_of_order_is_decided_in_this_method": true, "net_moment_μB_per_formula_unit": 0.0, "dimensions_of_bonding": 3, "is_polar": true, "nearest_neighbours_Å": {"Fe–Al": 2.54, "Rh–Al": 2.55, "Y–Rh": 2.85, "Y–Fe": 2.86}, "neighbours": {"Y1": "3 Fe (1 at 2.86 and 2 at 3.08 Å) and 10 Al (4 at 3.11, 2 at 3.19 and 4 at 3.35 Å)", "Y2": "3 Rh (1 at 2.85 and 2 at 3.08 Å) and 10 Al (4 at 3.12, 2 at 3.20 and 4 at 3.35 Å)", "Fe": "6 Al (4 at 2.54 and 2 at 2.55 Å) and 3 Y (1 at 2.86 and 2 at 3.08 Å)", "Rh": "6 Al (4 at 2.55 and 2 at 2.56 Å) and 3 Y (1 at 2.85 and 2 at 3.08 Å)", "Al1": "2 Fe at 2.54 Å, 1 Rh at 2.56 Å, 4 Al (1 at 2.73, 2 at 2.96 and 1 at 3.26 Å) and 5 Y (2 at 3.12, 1 at 3.19 and 2 at 3.35 Å)", "Al2": "1 Fe at 2.55 Å, 2 Rh at 2.55 Å, 4 Al (1 at 2.76, 2 at 2.96 and 1 at 3.26 Å) and 5 Y (2 at 3.11, 1 at 3.20 and 2 at 3.35 Å)"}, "shortest_distances_of_other_pairs_Å": {"Y–Y": 3.77}, "lowest_mixture_of_other_formulas": [{"formula": "Y2RhAl3", "space_group": "P6_3/mmc", "share_of_atoms": 0.525, "formation_energy_eV_per_atom": -0.781, "structure_is_from": "Alexandria"}, {"formula": "Y2Rh3Al9", "space_group": "Cmcm", "share_of_atoms": 0.175, "formation_energy_eV_per_atom": -0.894, "structure_is_from": "the Materials Project"}, {"formula": "Fe5Al", "space_group": "C2/m", "share_of_atoms": 0.15, "formation_energy_eV_per_atom": -0.138, "structure_is_by_analogy": true}, {"formula": "YAl2", "space_group": "Fd-3m", "share_of_atoms": 0.15, "formation_energy_eV_per_atom": -0.581, "structure_is_from": "the Materials Project"}], "energy_above_that_mixture_meV_per_atom": 72}, "notes_on_the_results": {"notes": ["The formation energy is relative to hcp Y (ferromagnetic in r²SCAN, unlike the real metal; the moments lower that metal by about 40 meV per Y atom), ferromagnetic bcc Fe, fcc Rh and fcc Al.", "A non-collinear magnetic order, of which none was calculated, is likely to be lower."]}, "run_times": {"relaxation_and_ground_state": ["The learned potential PET-OMat, first guess at the structure, which DFT may not use (8 atoms): 7 s on 4 vCPUs (AMD EPYC).", "r²SCAN single point, 7 runs (8 atoms): from 12 s (288 k-points, light settings) to 33 s (320 k-points, spin-polarised, light settings) on 4 vCPUs (AMD EPYC), summing to 2.9 min.", "r²SCAN single point, 10 runs (spin-polarised): from 13 s (16 atoms, 160 k-points, light settings) to 36 s (16 atoms, 324 k-points) on 16 vCPUs (AMD EPYC), summing to 3.5 min.", "r²SCAN relaxation, 2 runs (spin-polarised, 6 steps): 20 s (8 atoms, 300 k-points) and 49 s (16 atoms, 180 k-points) on 16 vCPUs (AMD EPYC).", "r²SCAN single point with band energies (16 atoms, 324 k-points, bands at 147 k-points, spin-polarised): 69 s on 16 vCPUs (AMD EPYC).", "Together these used 1.7 vCPU-hours."]}}